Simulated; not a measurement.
{"formula": "Tb2Mn12P7", "space_group": "P-6", "property": "electric field gradients and quadrupole couplings", "method": {"name": "r²SCAN", "program": "our DFT code", "known_error": "In our tests on 74 crystals, none a known magnet or with a U, 83 quadrupole couplings lay typically 10% from the measured ones, but small ones can be far off, and in four salts with nearly degenerate d orbitals Fe's Mössbauer splittings were mostly 1.6 to 3 times too large."}, "notes": ["The gradients are for atoms at rest. Vzz is the tensor's principal value of largest size. A coupling is the size of eQVzz/h, for the isotope's tabulated quadrupole moment Q (Stone, IAEA, INDC(NDS)-0833, 2021). A site's number counts its element's sites in the structure's order.", "In our tests on five metals of lanthanides with 4f in the core, each relaxed in both codes, our DFT code's and VASP's gradients at atoms other than the lanthanide and Pt differed by up to a quarter, and small ones and their asymmetries by more.", "Any hyperfine field from the 4f moments of Tb is left out.", "The remaining notes are on the crystal's structure and ground state.", "Tb is calculated as trivalent, with its 4f electrons held in the core, so their moment and levels are left out. Its PAW file is pslibrary's, regenerated with an added f projector that was set by agreement with VASP.", "r²SCAN can give a metal moments that are too large, or that the real one lacks, and can choose the wrong order.", "r²SCAN's large moments on Mn made several metals' volumes over 5% too large in our tests."], "caution": "Some of these results are doubtful; see the notes after them.", "values": {"sites": {"Tb1": {"Vzz_1e21_V_per_m2": null}, "Tb2": {"Vzz_1e21_V_per_m2": null}, "Mn1": {"Vzz_1e21_V_per_m2": 1.63, "asymmetry": 0.05, "Vzz_axis": "at right angles to c", "isotope": "55Mn", "quadrupole_coupling_size_MHz": 13.0, "highest_NQR_line_MHz": 3.91}, "Mn2": {"Vzz_1e21_V_per_m2": -2.02, "asymmetry": 0.88, "Vzz_axis": "at right angles to c", "isotope": "55Mn", "quadrupole_coupling_size_MHz": 16.1, "highest_NQR_line_MHz": 4.34}, "Mn3": {"Vzz_1e21_V_per_m2": 3.51, "asymmetry": 0.08, "Vzz_axis": "at right angles to c", "isotope": "55Mn", "quadrupole_coupling_size_MHz": 28.0, "highest_NQR_line_MHz": 8.4}, "Mn4": {"Vzz_1e21_V_per_m2": -1.27, "asymmetry": 0.24, "Vzz_axis": "at right angles to c", "isotope": "55Mn", "quadrupole_coupling_size_MHz": 10.1, "highest_NQR_line_MHz": 3.0}, "P1": {"Vzz_1e21_V_per_m2": 3.45, "asymmetry": 0.1}, "P2": {"Vzz_1e21_V_per_m2": 1.65, "asymmetry": 0.22}, "P3": {"Vzz_1e21_V_per_m2": 1.52, "asymmetry": 0.77}}}, "structure": {"cell": {"a": 9.655, "c": 3.683}, "sites": [["Tb", "1a", 0, 0, 0], ["Tb", "1d", "1/3", "2/3", 0.5], ["Mn", "3j", 0.0984, 0.3821, 0], ["Mn", "3j", 0.392, 0.2176, 0], ["Mn", "3k", 0.0509, 0.7643, 0.5], ["Mn", "3k", 0.5361, 0.1049, 0.5], ["P", "1e", "2/3", "1/3", 0], ["P", "3j", 0.0826, 0.621, 0], ["P", "3k", 0.2492, 0.0445, 0.5]], "relaxed_in": "r²SCAN", "starting_structure": "a calculated one from the Materials Project"}, "ground_state": {"method": "r²SCAN", "program": "our DFT code", "energy_above_hull_meV_per_atom": 0, "magnetic_order_without_4f_moments": "antiferromagnetic"}, "notes_on_the_results": {"notes": ["In 10²¹ V/m², Vzz comes out as −1.39 (asymmetry 0.20) at Tb1 and +0.35 (asymmetry 0.12) at Tb2. That isn't given as a value, since the 4f electrons are frozen as a round shell, which leaves out their own gradient.", "By Löwdin's projections, Mn1's d orbitals hold 5.83 electrons, and dxy + dx²−y² − (dxz + dyz)/2 − dz² is +0.13, with z along the axis of Vzz; Mn2's d orbitals hold 5.87 electrons, and dxy + dx²−y² − (dxz + dyz)/2 − dz² is −0.06, with z along the axis of Vzz; Mn3's d orbitals hold 5.90 electrons, and dxy + dx²−y² − (dxz + dyz)/2 − dz² is +0.17, with z along the axis of Vzz. These counts move charge from anions to cations, so they compare only between sites with like neighbours, and to about 0.03 electron. A positive imbalance makes Vzz more positive, but uneven p orbitals, which aren't counted, often outweigh it.", "At P1, P2 and P3, a coarser mesh of k-points may change the gradient by up to a quarter, or by 0.04 × 10²¹ V/m² where it is small.", "The gradients are those of the magnetic state, whose order, uneven filling of the orbitals or slight distortion can give a site a gradient or an asymmetry that the structure's symmetry forbids. Where it makes a site's atoms differ, the largest is given. Vzz runs from −1.58 to +1.63 at Mn1, from −2.02 to +1.17 at Mn2, from +1.67 to +3.51 at Mn3, from −1.27 to +1.25 at Mn4, from −0.75 to +1.65 at P2 and from −1.39 to +1.52 at P3. An NQR line leaves out the hyperfine field of that order, which would split it.", "Where the asymmetry is near 1, Vzz's sign and axis say little.", "The remaining notes are on the crystal's structure and ground state.", "A non-collinear magnetic order, of which none was calculated, is likely to be lower.", "In its magnetic order, a distortion strains the crystal by up to 0.2% and shifts atoms by up to 0.04 Å, which is averaged out in the structure that is given."]}, "run_times": {"this_property": ["Our DFT code, r²SCAN single point with electric field gradients, 2 runs (42 atoms, spin-polarised): 5.4 min (96 k-points) and 17 min (168 k-points) on 16 vCPUs (AMD EPYC).", "Our DFT code, r²SCAN single point (42 atoms, 160 k-points, spin-polarised): 17 min on 16 vCPUs (AMD EPYC).", "Together these used 11 vCPU-hours."]}}